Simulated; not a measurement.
{"material": "amorphous SiO₂/largely crystalline HfO₂ with an oxide layer of Zr", "family": "dipole layers between amorphous silica and largely crystalline hafnia", "design": {"dopant": "Zr", "codopant": null, "share": 50}, "added_cations_1e14_per_cm2": {"Zr": 7.26}, "method": "Learned potentials made this structure. NEP89 quenched the two films, and PET-MAD relaxed them, and then, with every mass set to 25 u, melted the middle of the stack at 5000 K, held it at 3200 K for 4.5 ps, cooled it to 1400 K in 9 ps and then to 100 K, and relaxed it. r²SCAN at 500 eV (PAW, Γ point, dipole correction) then relaxed it for up to 12 steps, towards 0.12 eV/Å. Atoms tagged 0 stayed where the potentials put them, and those tagged 2 moved as one body. The undoped stacks' and crystalline oxides' values were calculated beforehand in the DFT code, with the same PAW files. A threshold shift is the vacuum step of a blank, which is the same stack with a layer of HfO₂, less this stack's.", "check_against_measurements": "This method missed its check: for six elements, differences between mean shifts were 0.32 V off, where 0.25 was allowed and predicting no change gives 0.44. That supports a large change's direction, and not its size. The other quantities are unchecked. No measured shift was compared for Zr.", "limits": "There is no silicon channel, gate metal or fixed charge, and the layer was put at the interface by hand. The potentials have no explicit long-range electrostatics. PET-MAD's energies favour large dipoles more than r²SCAN's do, so it probably exaggerates differences between layers. The slab's free faces can set its gap. The melt's height is fixed by an assumed volume for each oxide, which the added thickness mostly repeats.", "note": "This is one small glass. Its step scatters from glass to glass by 0.6 to 1.2 V, depending on the layer, so only the mean of many is a prediction. A state's shares are as the DFT code divides it among the atoms, and another division would give other shares.", "zero_of_the_shifts": "The blank only adds HfO₂ to HfO₂, which should shift nothing, yet its vacuum step lies 0.26 ± 0.05 V from that of the stack with no layer, for an unknown cause. So the zero of these shifts is unsure by about that much, and those from the blank were mostly more negative than the measured ones. This layer's mean shift is negative from the blank and positive from the stack with no layer, so the calculation doesn't show which way it moves a threshold.", "threshold_shift_of_all_cells_V": {"mean": -0.075, "standard_error": 0.065, "cells": 125, "mean_from_the_stack_with_no_layer": 0.199}, "r2SCAN": {"vacuum_step_hafnia_less_silica_eV": -1.262, "slab_gap_eV": 4.29, "highest_filled_state_shares": {"Si": 0.01, "O": 0.95, "Hf": 0.03, "Zr": 0.01}, "lowest_empty_state_shares": {"Si": 0.03, "O": 0.33, "Hf": 0.08, "Zr": 0.57}, "threshold_shift_V": -0.278, "largest_force_left_eV_per_angstrom": 0.093, "dopants": {"Zr": {"effective_coordination_number": 5.1, "oxygen_bond_angstrom": 2.068, "share_of_its_oxygens_on_Si": 0.48, "share_of_its_oxygens_on_Hf": 0.45}}, "Si_O_Si_bridges": 40, "oxygens_on_one_Si": 16, "O_O_bonds": 0}, "structure_from_the_learned_potentials": {"cell_angstrom": [10.5, 10.5, 30.0], "elements": "Si O Si O O O O Si Si Si O Si Si O O O O O Si O O O Si Si O O Si O O Si Si O Si O O O O O Si O O Si O O O O O Si Si O O O O Si Si O O O O O O Si Si O O O O Si O Si O O O Hf Hf O Hf Hf O Hf Hf O O O O O O O O O Hf Hf Hf O O O O O O O Hf Hf Hf Hf O O O O Hf O O O Hf O O Hf O O O O O Hf O O O O O Hf O O O O Hf O Hf Hf Hf Hf O O O O O Hf O O Zr O Zr O O Zr O O O O O Zr O O Zr Zr Zr O O O O Zr", "tags": "111110010000110110011101010101100001001110000101001011000001110010111011222111211211211111222111121211121212111112122212112122121112111112111221111111111111111111111111", "positions_angstrom": [[6.43, 6.79, 9.998], [5.041, 0.132, 15.619], [0.491, 4.207, 10.59], [0.539, 6.982, 13.858], [6.912, 0.485, 9.5], [4.228, 0.771, 6.305], [3.615, 0.023, 8.66], [0.713, 7.038, 10.152], [8.544, 1.323, 6.421], [1.654, 8.799, 6.925], [7.317, 7.693, 6.402], [6.32, 3.353, 6.457], [4.405, 5.062, 14.871], [7.211, 2.854, 10.445], [10.498, 6.438, 8.846], [7.394, 7.974, 10.664], [0.697, 5.752, 11.165], [3.289, 8.769, 6.756], [4.272, 9.977, 7.274], [0.319, 3.594, 12.106], [2.107, 9.656, 12.349], [3.025, 1.701, 12.264], [1.027, 1.058, 6.136], [6.274, 1.982, 9.454], [3.034, 5.487, 8.322], [4.829, 1.88, 10.244], [7.544, 6.204, 7.045], [10.258, 8.13, 10.904], [8.376, 9.32, 8.285], [2.356, 6.879, 16.669], [4.834, 5.096, 11.956], [3.107, 3.1, 7.431], [0.102, 6.146, 7.266], [7.594, 2.522, 5.872], [7.888, 10.376, 6.005], [9.557, 3.863, 9.991], [9.104, 5.886, 6.738], [1.35, 9.315, 8.467], [1.785, 0.698, 11.933], [9.356, 0.619, 10.472], [0.322, 3.417, 17.335], [2.081, 4.222, 7.966], [1.308, 1.248, 7.742], [0.946, 4.78, 6.959], [2.177, 1.953, 5.358], [7.59, 3.722, 17.218], [8.712, 1.345, 8.065], [4.572, 2.006, 11.842], [7.343, 9.203, 7.005], [6.665, 4.953, 6.464], [6.158, 5.723, 11.212], [1.139, 9.95, 5.878], [8.998, 9.037, 12.791], [3.492, 6.348, 9.631], [8.544, 0.18, 9.189], [5.803, 9.532, 7.397], [6.145, 2.661, 7.935], [0.892, 7.412, 6.617], [7.179, 6.339, 8.624], [0.301, 9.901, 14.878], [1.564, 3.786, 9.46], [8.704, 7.938, 11.633], [2.012, 0.276, 8.853], [4.918, 3.121, 5.62], [2.274, 7.394, 9.971], [10.025, 1.533, 5.776], [1.64, 0.782, 10.313], [6.659, 1.134, 13.826], [3.628, 5.347, 10.901], [3.613, 2.255, 6.131], [4.898, 7.177, 9.504], [5.449, 0.95, 12.759], [2.111, 9.562, 22.793], [9.117, 7.891, 23.923], [0.378, 5.454, 22.315], [0.45, 6.179, 20.287], [9.123, 2.546, 21.672], [9.096, 2.364, 17.723], [9.127, 4.465, 22.821], [4.028, 4.996, 18.52], [5.63, 7.618, 20.038], [7.368, 6.646, 24.051], [5.596, 1.289, 19.816], [7.439, 1.029, 21.523], [5.615, 1.499, 23.498], [3.357, 0.691, 17.652], [7.254, 8.727, 20.541], [4.446, 5.787, 13.39], [2.7, 6.84, 18.292], [7.669, 8.228, 16.31], [3.858, 0.163, 23.33], [7.359, 0.163, 23.342], [5.615, 7.899, 23.917], [2.09, 1.599, 19.752], [3.835, 3.485, 21.365], [9.075, 1.559, 19.678], [2.127, 4.266, 18.946], [3.87, 9.085, 24.633], [8.728, 6.452, 12.241], [9.118, 1.495, 23.513], [0.291, 0.037, 19.673], [2.009, 2.414, 17.886], [3.908, 0.151, 19.516], [3.878, 5.458, 22.313], [3.945, 8.754, 20.398], [2.117, 1.499, 23.495], [3.87, 6.119, 20.36], [2.106, 6.992, 22.117], [9.406, 7.326, 16.437], [3.775, 0.937, 21.486], [9.124, 2.245, 15.577], [5.739, 6.298, 18.439], [2.112, 2.536, 21.722], [5.628, 4.471, 22.81], [5.47, 3.932, 19.422], [0.357, 0.161, 23.34], [5.608, 6.991, 22.111], [3.867, 6.644, 24.054], [5.727, 9.466, 18.587], [0.363, 9.081, 24.642], [2.002, 9.515, 18.927], [1.597, 10.001, 16.691], [7.357, 9.084, 24.642], [7.486, 0.032, 14.757], [2.127, 4.469, 22.812], [0.368, 6.64, 24.06], [7.388, 3.587, 21.112], [7.383, 5.455, 22.313], [0.371, 3.519, 21.294], [9.085, 9.541, 19.203], [0.077, 8.733, 17.077], [5.616, 9.564, 22.781], [7.34, 0.137, 19.629], [0.401, 8.676, 20.639], [7.172, 4.766, 18.968], [9.104, 7.734, 20.153], [5.593, 2.534, 21.562], [2.114, 7.894, 23.922], [2.565, 8.342, 16.062], [7.442, 6.208, 20.394], [0.307, 0.97, 21.505], [9.12, 6.988, 22.115], [9.111, 9.558, 22.796], [2.17, 7.726, 20.132], [2.095, 1.424, 15.778], [5.0, 3.519, 12.236], [7.607, 4.001, 15.139], [8.466, 3.874, 13.253], [9.465, 0.822, 14.279], [0.348, 1.002, 12.708], [9.053, 5.578, 15.188], [0.53, 8.8, 13.193], [8.003, 1.385, 12.896], [3.827, 3.237, 17.34], [7.605, 0.768, 17.629], [3.766, 3.606, 14.714], [9.144, 4.07, 19.115], [0.282, 5.115, 18.506], [3.529, 5.845, 16.102], [6.274, 2.386, 14.788], [8.904, 2.495, 11.348], [4.056, 1.899, 15.749], [6.57, 9.853, 16.593], [0.372, 0.907, 17.779], [5.941, 5.064, 15.381], [0.867, 6.172, 16.706], [9.121, 6.627, 18.32], [9.922, 5.311, 13.248]]}, "structure_after_r2SCAN": {"cell_angstrom": [10.5, 10.5, 30.0], "elements": "Si O Si O O O O Si Si Si O Si Si O O O O O Si O O O Si Si O O Si O O Si Si O Si O O O O O Si O O Si O O O O O Si Si O O O O Si Si O O O O O O Si Si O O O O Si O Si O O O Hf Hf O Hf Hf O Hf Hf O O O O O O O O O Hf Hf Hf O O O O O O O Hf Hf Hf Hf O O O O Hf O O O Hf O O Hf O O O O O Hf O O O O O Hf O O O O Hf O Hf Hf Hf Hf O O O O O Hf O O Zr O Zr O O Zr O O O O O Zr O O Zr Zr Zr O O O O Zr", "tags": "111110010000110110011101010101100001001110000101001011000001110010111011222111211211211111222111121211121212111112122212112122121112111112111221111111111111111111111111", "positions_angstrom": [[6.478, 6.746, 10.027], [5.143, -0.343, 15.426], [0.533, 4.066, 10.555], [0.714, 6.654, 13.84], [6.916, 0.464, 9.497], [4.228, 0.771, 6.305], [3.615, 0.023, 8.66], [0.766, 6.919, 10.152], [8.544, 1.323, 6.421], [1.654, 8.799, 6.925], [7.317, 7.693, 6.402], [6.32, 3.353, 6.457], [4.576, 4.65, 14.744], [7.215, 2.82, 10.425], [10.498, 6.438, 8.846], [7.493, 7.868, 10.749], [0.746, 5.61, 11.126], [3.289, 8.769, 6.756], [4.272, 9.977, 7.274], [0.432, 3.408, 12.047], [2.27, 9.524, 12.289], [3.08, 1.59, 12.254], [1.027, 1.058, 6.136], [6.277, 1.958, 9.431], [3.034, 5.487, 8.322], [4.825, 1.817, 10.186], [7.544, 6.204, 7.045], [10.345, 7.989, 10.966], [8.376, 9.32, 8.285], [2.545, 6.364, 16.548], [4.912, 4.949, 11.9], [3.107, 3.1, 7.431], [0.102, 6.146, 7.266], [7.594, 2.522, 5.872], [7.888, 10.376, 6.005], [9.58, 3.781, 9.982], [9.104, 5.886, 6.738], [1.35, 9.315, 8.467], [1.86, 0.566, 11.923], [9.389, 0.55, 10.46], [0.508, 2.841, 17.146], [2.081, 4.222, 7.966], [1.308, 1.248, 7.742], [0.946, 4.78, 6.959], [2.177, 1.953, 5.358], [7.774, 3.165, 17.07], [8.712, 1.345, 8.065], [4.612, 1.877, 11.79], [7.343, 9.203, 7.005], [6.665, 4.953, 6.464], [6.223, 5.629, 11.192], [1.139, 9.95, 5.878], [9.212, 8.854, 12.873], [3.544, 6.297, 9.645], [8.544, 0.18, 9.189], [5.803, 9.532, 7.397], [6.145, 2.661, 7.935], [0.892, 7.412, 6.617], [7.179, 6.339, 8.624], [0.542, 9.532, 14.752], [1.603, 3.7, 9.426], [8.805, 7.776, 11.713], [2.012, 0.276, 8.853], [4.918, 3.121, 5.62], [2.316, 7.323, 10.019], [10.025, 1.533, 5.776], [1.654, 0.741, 10.324], [6.72, 0.764, 13.677], [3.694, 5.24, 10.866], [3.613, 2.255, 6.131], [4.938, 7.148, 9.56], [5.464, 0.747, 12.641], [2.314, 8.877, 22.619], [9.32, 7.206, 23.749], [0.581, 4.769, 22.141], [0.637, 5.524, 20.125], [9.325, 1.868, 21.498], [9.296, 1.77, 17.542], [9.33, 3.78, 22.647], [4.226, 4.422, 18.335], [5.822, 6.979, 19.885], [7.571, 5.961, 23.877], [5.795, 0.67, 19.652], [7.646, 0.348, 21.351], [5.818, 0.813, 23.324], [3.524, 0.112, 17.488], [7.434, 8.093, 20.364], [4.509, 5.549, 13.368], [2.897, 6.304, 18.159], [7.921, 7.806, 16.099], [4.061, -0.522, 23.156], [7.562, -0.523, 23.168], [5.818, 7.214, 23.743], [2.295, 1.004, 19.589], [4.041, 2.81, 21.2], [9.262, 0.93, 19.496], [2.321, 3.695, 18.748], [4.073, 8.4, 24.459], [8.826, 6.301, 12.329], [9.321, 0.81, 23.34], [0.483, -0.601, 19.488], [2.207, 1.85, 17.728], [4.105, -0.486, 19.328], [4.081, 4.772, 22.14], [4.159, 8.122, 20.249], [2.32, 0.814, 23.322], [4.072, 5.478, 20.195], [2.309, 6.307, 21.943], [9.618, 6.852, 16.319], [3.975, 0.257, 21.317], [9.222, 1.706, 15.417], [5.957, 5.689, 18.275], [2.317, 1.86, 21.555], [5.831, 3.786, 22.636], [5.642, 3.326, 19.238], [0.56, -0.524, 23.166], [5.811, 6.306, 21.937], [4.07, 5.959, 23.88], [5.896, 8.875, 18.393], [0.566, 8.396, 24.468], [2.22, 8.92, 18.802], [1.822, 9.5, 16.506], [7.56, 8.398, 24.468], [7.49, -0.421, 14.529], [2.33, 3.784, 22.638], [0.571, 5.955, 23.886], [7.583, 2.92, 20.925], [7.586, 4.77, 22.139], [0.572, 2.843, 21.132], [9.275, 8.908, 19.046], [0.322, 8.224, 16.928], [5.82, 8.878, 22.607], [7.534, -0.498, 19.436], [0.594, 8.037, 20.469], [7.36, 4.129, 18.835], [9.297, 7.102, 20.007], [5.79, 1.852, 21.407], [2.317, 7.209, 23.748], [2.767, 7.809, 15.896], [7.649, 5.57, 20.241], [0.5, 0.292, 21.33], [9.324, 6.302, 21.941], [9.314, 8.873, 22.622], [2.376, 7.115, 19.995], [2.286, 0.98, 15.645], [5.113, 3.376, 12.161], [7.759, 3.533, 15.04], [8.554, 3.604, 13.12], [9.511, 0.285, 14.086], [0.442, 0.798, 12.705], [9.238, 5.108, 15.127], [0.809, 8.455, 13.107], [8.054, 1.087, 12.778], [4.038, 2.679, 17.167], [7.786, 0.175, 17.441], [3.933, 3.203, 14.544], [9.354, 3.452, 18.95], [0.465, 4.526, 18.314], [3.74, 5.334, 16.034], [6.39, 1.972, 14.713], [8.886, 2.424, 11.346], [4.218, 1.455, 15.533], [6.681, 9.337, 16.384], [0.577, 0.338, 17.622], [6.132, 4.644, 15.196], [1.07, 5.645, 16.557], [9.326, 6.062, 18.156], [10.054, 5.052, 13.215]]}, "run_times": ["melt and quench of 2 cells with the learned potential PET-MAD, 64 runs (168 atoms): 2,068 to 5,684 s each on 4 vCPUs (AMD EPYC, Intel Xeon).", "r²SCAN relaxation, 127 runs (168 atoms): 86 to 1,013 s each on 16 vCPUs (AMD EPYC, Intel Xeon).", "HSE06 single point, 4 runs (168 atoms): 453 to 601 s each on 16 vCPUs (AMD EPYC)."]}